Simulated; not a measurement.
{"formula": "ZnInGeAs3", "space_group": "Cm", "property": "point defect", "of": {"defect": "Zn vacancy"}, "method": {"name": "r²SCAN+rVV10 supercell at one k-point, searched from several starting structures in PBEsol, corrected for its size, and set against HSE06's band edges", "program": "VASP 6.6.1, with our DFT code for the band edges and the permittivity, and pydefect 0.10.1 for the correction", "known_error": "This sort of defect wasn't checked systematically, but donors' levels deeper than 0.1 eV were 0.4 eV from measured ones on average, and anion vacancies' 0.6 eV; formation energies were 0.5 eV off for Schottky and Frenkel pairs, nearly all in halides, and a like calculation of neutral oxygen vacancies was 0.8 eV off; those tests had no host whose gap r²SCAN closes."}, "notes": ["Only the nearest neighbours are listed, so longer bonds may be left out."], "caution": "Some of these results are doubtful; see the notes after them.", "values": {"host_band_gap_eV": 0.3, "stable_charges": [0, -1, -2], "further_charges_may_be_stable": true, "transition_levels": [{"charges": "0/-1", "above_valence_band_eV": null, "below_conduction_band_eV": null}, {"charges": "-1/-2", "above_valence_band_eV": 0.09, "below_conduction_band_eV": 0.21}], "formation_energy_with_fermi_level_at_valence_band_top_eV": {"0": null, "-1": 1.9, "-2": 1.99}, "formation_energy_with_fermi_level_in_mid_gap_eV": 1.68, "growth_for_these_energies": {"favours_the_defect": "most", "chemical_potentials_from_elements_at_0_K_eV": {"Zn": -0.69}, "in_equilibrium_with": ["the phases into which the crystal would decompose, in its place", "solid ZnGeAs₂ from the Materials Project", "solid GeAs₂ from the Materials Project"]}, "opposite_growth": {"chemical_potentials_from_elements_at_0_K_eV": {"Zn": -0.07}, "in_equilibrium_with": ["the phases into which the crystal would decompose, in its place", "elemental Ge", "solid ZnGeAs₂ from the Materials Project", "solid Zn₃As₂ from the Materials Project"], "adds_to_formation_energy_eV": 0.62}, "unpaired_electrons": {"-1": 1, "-2": 0}}, "structure": {"cell": {"a": 13.531, "b": 4.082, "c": 5.804, "beta": 115.29}, "sites": [["Zn", "2a", 0, 0, 0], ["In", "2a", 0.3321, 0, 0.3172], ["Ge", "2a", 0.662, 0, 0.6373], ["As", "2a", 0.1545, 0, 0.8793], ["As", "2a", 0.5065, 0, 0.229], ["As", "2a", 0.8328, 0, 0.5982]], "relaxed_in": "r²SCAN+rVV10", "starting_structure": "a calculated one from the Alexandria database"}, "ground_state": {"method": "r²SCAN+rVV10", "program": "our DFT code", "energy_above_hull_meV_per_atom": 26, "magnetic_order": "none"}, "notes_on_the_results": {"notes": ["Charges from +2 to −2 were calculated, in a supercell of 48 atoms whose images lie 10.0 Å apart. There, at one mean-value k-point, away from Γ, VASP relaxed 26 defect structures with PBEsol, and then, with r²SCAN+rVV10, the best at each charge that the defect held. A relaxation stops, often at its first step in the second functional, once it is predicted to gain under 4 meV more in the first or 8 meV in the second, and that gain is counted. One that runs out of steps may have up to 50 meV left. The size correction (after Kumagai and Oba) uses a static permittivity of 14.4 to 15.1 by axis, from our DFT code's perturbation theory with r²SCAN. That functional gives this crystal next to no gap, so the permittivity is a rough one, from a coarse k-mesh that avoids the points of high symmetry.", "Aligned by the mean electrostatic potential, HSE06's valence-band top lies 0.17 eV below r²SCAN+rVV10's, and its conduction-band bottom 0.14 eV above r²SCAN+rVV10's, whose gap is 0.00 eV with the supercell's settings. Since its bands meet or nearly do, r²SCAN+rVV10's edges needn't be the same states as HSE06's, so whatever rests on them is rough. Unless it is said below, a deep level stays put while those edges move, so its depth changes by that edge's shift.", "The level (0/−1) isn't given: a further hole may well be held like the one before it, but this method can't show how deeply. It isn't known whether the defect can turn positive.", "At a charge of −2, its 4 nearest As (at first 2.42 to 2.47 Å away) move about 0.25 Å inwards. At a charge of −1, with one unpaired electron and 46% of the atoms' spin on two As, its 4 nearest As (at first 2.42 to 2.47 Å away) move about 0.25 Å inwards.", "At a charge of 0 it or the atoms near it can rearrange, but the best such structure that was found misses being stable by 0.15 eV where it comes nearest: one As atom nearby moves 2.3 Å, into the empty site, and then has 3 As at 2.49 to 2.53 Å.", "These energies put the crystal 26 meV per atom above its competing phases of other formulas, which is within the functional's error, so it is taken as level with them, which narrows the chemical potentials' range or fixes them.", "At a charge of 0 or above, the vacancy's holes can bond the anions around it in many ways. So further starting structures brought those anions together, or moved one towards the empty site. The most promising new structures, if any, were also relaxed in r²SCAN+rVV10, and count where it finds them clearly lower. A still lower one isn't ruled out. That near the conduction-band bottom, and at so high a charge, (−1/−2) may not lie in the gap at all, given the error of the correction for the cell's size.", "These further numbers aren't settled. By r²SCAN+rVV10's own states, at +2, +1, 0, −1 and −2, (0/−1) lies 0.10 eV inside the valence band.", "These numbers aren't settled, and are only for information. With the Fermi level at the valence-band top, the formation energy came out at 1.85 eV or less at a charge of 0. A bound isn't a run's energy, but that of the next charge with a weakly bound carrier added.", "With the Fermi level at the valence-band top, the formation energy is 2.37 eV at a charge of +2 and 2.24 eV at +1. By these runs those charges are never stable, and in a larger cell the defect may not keep them.", "The remaining notes are on the crystal's structure and ground state.", "The ground state's bands, in r²SCAN+rVV10, touch or overlap only slightly, and that functional can close a real gap."]}, "run_times": {"this_property": ["Our DFT code, r²SCAN single point, 2 runs (6 atoms): 9 s (64 k-points) and 33 s (576 k-points) on 4 vCPUs.", "Our DFT code, r²SCAN single point with band energies, 2 runs (6 atoms, 320 k-points): 16 s (bands at 414 k-points) and 26 s (bands at 1,353 k-points) on 16 vCPUs (AMD EPYC).", "Our DFT code, r²SCAN single point with band energies, 2 runs (6 atoms): 9 s (135 k-points, bands at 4 k-points) and 12 s (320 k-points, bands at 15 k-points) on 4 vCPUs (AMD EPYC).", "Our DFT code, HSE06 single point with band energies, 4 runs (6 atoms, 135 k-points): from 96 s (bands at 4 k-points) to 2.7 min (bands at 6 k-points) on 16 vCPUs (AMD EPYC), summing to 9.1 min.", "Our DFT code, r²SCAN DFPT permittivity and Born charges with their ground state (6 atoms, 72 k-points): 81 s on 16 vCPUs (AMD EPYC).", "Our DFT code, r²SCAN DFPT Γ-point phonons with their ground state (6 atoms, 72 k-points): 6.0 min on 16 vCPUs (AMD EPYC).", "pydefect, finite-size charge corrections, 20 runs: 2 s each on 4 vCPUs (AMD EPYC), summing to 40 s.", "Its runs, timed or not, include those on the perfect crystal, and any on an element, but not those behind its hull of competing phases."]}}